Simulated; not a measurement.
{"material": "amorphous Ti₀.₇Al₀.₃O₁.₁₃N₀.₄₈ on GaN", "family": "amorphous insulators on GaN and silicon carbide", "design": {"channel": "GaN", "host": "Ti", "guest": "Al", "share": 0.3, "nitrogen": 0.3}, "what": "one cell of amorphous Ti₀.₇Al₀.₃O₁.₁₃N₀.₄₈", "formula": "Al13Ti30N21O48", "method": "Quenched from the melt with the learned potential PET-MAD, which also gave the vibrations, and relaxed with its cell in r²SCAN (our DFT code). The gap with vibrations is from one snapshot, so its difference from the gap at rest is noisy. A gap is at Γ. It passes over one filled level for every 20 anions, and up to as many empty ones that are spread over fewer than ten atoms. The optical permittivity is from r²SCAN in VASP.", "check_against_measurements": {"summary": "Barriers for holes were compared with 18 photoemission values from three groups, mostly of simple oxides on GaN. A change of insulator within one group's values was 0.63 eV off, against 1.03 eV for predicting no change, but among the metal oxides alone it was hardly better than predicting no change. Barriers for electrons failed the same check (1.6 eV off, no better than no change), and oxynitrides, the interface's own dipole and the other properties are unchecked.", "properties": {"barrier for holes": {"bar": "missed, with an error in a change of 0.63 eV, where 0.5 was allowed and predicting no change gives 1.03", "least_change_taken_as_resolved": "0.65 eV"}}, "failed": {"barrier for electrons": "an error in a change of 1.63 eV, against a bar of 0.50 and 1.60 for predicting no change"}}, "known_limit": "Against 12 measured cases on GaN and SiC, ten of this method's conduction edges were within about 0.8 eV, as often high as low. MgO's was about 3 eV too low, and that of an oxide of Al and Ti 1.5 eV too high. So a change in the barrier for electrons between insulators was no better than predicting none.", "caveats": ["By our own rule, a cell is partly crystallised if its cations' strongest Bragg peak is over half a perfect crystal's. Glassy ones have 0.15 to 0.4 of it, and some lie between.", "The hybrid's gaps of these glasses can miss those of real films by about 2 eV either way. Silica's is 9.9 eV against a measured 8.9 (Afanas'ev and Stesmans, 2000), and MgO's barriers on GaN are 2.3 eV for holes and 0.1 for electrons, against a measured 1.2 and 2.8 (Supardan and colleagues, 2019)."], "quench_ps": 13.8, "partly_crystallised": false, "gap_ev": {"r2scan": 2.52, "hse06": 3.466, "dielectric_dependent_pbe0": 3.686, "dielectric_dependent_pbe0_with_vibrations": 3.557}, "cations": {"Al": {"anions_around": 4.538, "median_bond_angstrom": 1.819}, "Ti": {"anions_around": 5.267, "median_bond_angstrom": 1.956}}, "largest_force_left_ev_angstrom": 0.025, "structure_from_learned_potential": {"lattice_angstrom": [[11.047, 0.0, 0.0], [0.0, 11.047, 0.0], [0.0, 0.0, 11.047]], "sites_fractional": [["O", 0.8515, 0.2635, 0.5884], ["O", 0.6434, 0.8629, 0.5933], ["O", 0.2574, 0.3466, 0.6737], ["N", 0.6445, 0.8229, 0.3247], ["Ti", 0.639, 0.9992, 0.3012], ["Ti", 0.3052, 0.7827, 0.6265], ["Al", 0.2459, 0.4409, 0.9899], ["Ti", 0.4527, 0.0506, 0.8043], ["N", 0.6327, 0.4503, 0.6921], ["O", 0.1747, 0.2916, 0.1883], ["N", 0.0324, 0.0663, 0.9436], ["Ti", 0.922, 0.0043, 0.0912], ["O", 0.4581, 0.2438, 0.7945], ["N", 0.0212, 0.2384, 0.7796], ["O", 0.8923, 0.8467, 0.5313], ["Ti", 0.3983, 0.5892, 0.4104], ["Al", 0.5298, 0.3038, 0.385], ["O", 0.0121, 0.436, 0.6867], ["N", 0.0966, 0.3267, 0.4598], ["Al", 0.0628, 0.5836, 0.6694], ["O", 0.3081, 0.5761, 0.9282], ["Ti", 0.5378, 0.4726, 0.1084], ["O", 0.6836, 0.6367, 0.5231], ["Ti", 0.6361, 0.5572, 0.8173], ["O", 0.1017, 0.9232, 0.7345], ["N", 0.2372, 0.8842, 0.5072], ["Ti", 0.7882, 0.8032, 0.1897], ["O", 0.3716, 0.2741, 0.375], ["O", 0.5812, 0.4621, 0.9469], ["O", 0.8161, 0.4919, 0.8867], ["O", 0.9275, 0.8164, 0.8915], ["O", 0.1541, 0.1018, 0.3497], ["O", 0.9599, 0.8547, 0.1484], ["Ti", 0.0639, 0.221, 0.3026], ["O", 0.1864, 0.8254, 0.912], ["N", 0.2776, 0.0775, 0.7782], ["N", 0.2817, 0.1434, 0.5349], ["O", 0.4618, 0.0498, 0.9738], ["O", 0.896, 0.2324, 0.3358], ["Ti", 0.1855, 0.0249, 0.6075], ["Ti", 0.6629, 0.4645, 0.5205], ["Ti", 0.5211, 0.7912, 0.1852], ["O", 0.7781, 0.4463, 0.3946], ["Ti", 0.2761, 0.716, 0.9995], ["O", 0.16, 0.6634, 0.0986], ["N", 0.7227, 0.413, 0.1372], ["O", 0.2339, 0.0379, 0.0318], ["O", 0.6537, 0.796, 0.0821], ["Ti", 0.987, 0.7433, 0.4326], ["O", 0.5645, 0.0954, 0.673], ["Ti", 0.9007, 0.1506, 0.8571], ["Ti", 0.2624, 0.3161, 0.5128], ["Ti", 0.3273, 0.0838, 0.3677], ["N", 0.8026, 0.0165, 0.9617], ["N", 0.6114, 0.9241, 0.8604], ["O", 0.2431, 0.2843, 0.9399], ["O", 0.3893, 0.817, 0.0728], ["Ti", 0.0153, 0.6757, 0.1745], ["Al", 0.2536, 0.8246, 0.3464], ["O", 0.3667, 0.1449, 0.2006], ["Ti", 0.9792, 0.4011, 0.8599], ["Ti", 0.7477, 0.3445, 0.9664], ["O", 0.089, 0.4559, 0.9594], ["Al", 0.0686, 0.7813, 0.8066], ["O", 0.8471, 0.0174, 0.7281], ["N", 0.2657, 0.4932, 0.4152], ["O", 0.1761, 0.6957, 0.7], ["Ti", 0.634, 0.0114, 0.0286], ["O", 0.3961, 0.6714, 0.5526], ["N", 0.4273, 0.8949, 0.692], ["N", 0.0304, 0.6047, 0.5097], ["Ti", 0.0093, 0.2753, 0.6166], ["Al", 0.8664, 0.6571, 0.9132], ["O", 0.7353, 0.7096, 0.8183], ["O", 0.5173, 0.3362, 0.2197], ["Al", 0.3421, 0.3016, 0.2079], ["O", 0.6462, 0.1879, 0.318], ["O", 0.0127, 0.1292, 0.1607], ["O", 0.5077, 0.6605, 0.7956], ["Ti", 0.7293, 0.7751, 0.4665], ["Al", 0.2953, 0.2453, 0.7922], ["Ti", 0.6028, 0.2705, 0.7047], ["Al", 0.8901, 0.0035, 0.5749], ["Al", 0.3726, 0.0042, 0.1151], ["Al", 0.661, 0.2651, 0.1816], ["N", 0.5322, 0.9735, 0.1776], ["N", 0.7711, 0.988, 0.188], ["N", 0.865, 0.65, 0.092], ["Ti", 0.0964, 0.4913, 0.3981], ["Al", 0.5291, 0.9785, 0.573], ["O", 0.7734, 0.0507, 0.4721], ["N", 0.9, 0.2842, 0.9717], ["Ti", 0.1328, 0.1688, 0.0394], ["N", 0.6222, 0.2876, 0.5236], ["N", 0.9992, 0.514, 0.2534], ["O", 0.7239, 0.2461, 0.8167], ["O", 0.9923, 0.633, 0.8057], ["Al", 0.1702, 0.9883, 0.8758], ["Ti", 0.7772, 0.2154, 0.4459], ["O", 0.3021, 0.9462, 0.261], ["O", 0.0275, 0.0891, 0.5675], ["O", 0.49, 0.0218, 0.426], ["Ti", 0.8306, 0.5176, 0.2458], ["O", 0.5397, 0.6114, 0.1813], ["O", 0.6564, 0.1893, 0.0456], ["Ti", 0.7908, 0.906, 0.8396], ["Ti", 0.5703, 0.8054, 0.7504], ["O", 0.3769, 0.725, 0.3115], ["O", 0.358, 0.4279, 0.1069], ["O", 0.1087, 0.7603, 0.3172], ["O", 0.5221, 0.4705, 0.4204], ["N", 0.8544, 0.7026, 0.3306]]}, "structure_after_r2scan": {"lattice_angstrom": [[10.926, -0.185, -0.002], [-0.185, 11.064, 0.008], [-0.002, 0.008, 11.121]], "sites_fractional": [["O", 0.8517, 0.2666, 0.5875], ["O", 0.6404, 0.8651, 0.5904], ["O", 0.2596, 0.3432, 0.6727], ["N", 0.6428, 0.8246, 0.3241], ["Ti", 0.6422, 0.0007, 0.3008], ["Ti", 0.3017, 0.7835, 0.622], ["Al", 0.252, 0.4414, 0.9891], ["Ti", 0.454, 0.0514, 0.8022], ["N", 0.6416, 0.4469, 0.6927], ["O", 0.1758, 0.2936, 0.1889], ["N", 0.0352, 0.0694, 0.9428], ["Ti", 0.9233, 0.0018, 0.0924], ["O", 0.4637, 0.243, 0.7936], ["N", 0.019, 0.2386, 0.7807], ["O", 0.8917, 0.8489, 0.5293], ["Ti", 0.401, 0.5916, 0.4077], ["Al", 0.5297, 0.3052, 0.3842], ["O", 0.0198, 0.4347, 0.6898], ["N", 0.0975, 0.3262, 0.4606], ["Al", 0.0585, 0.585, 0.6698], ["O", 0.3144, 0.5793, 0.9302], ["Ti", 0.5428, 0.4755, 0.1103], ["O", 0.6757, 0.6388, 0.5234], ["Ti", 0.63, 0.5573, 0.8154], ["O", 0.0996, 0.9223, 0.7345], ["N", 0.2314, 0.8838, 0.5056], ["Ti", 0.7884, 0.8004, 0.1914], ["O", 0.3691, 0.2736, 0.3731], ["O", 0.5787, 0.4666, 0.9485], ["O", 0.8213, 0.4871, 0.8915], ["O", 0.9287, 0.8135, 0.8958], ["O", 0.1509, 0.1023, 0.3511], ["O", 0.9609, 0.8521, 0.1474], ["Ti", 0.0633, 0.2207, 0.3012], ["O", 0.1879, 0.8259, 0.9104], ["N", 0.2782, 0.0783, 0.776], ["N", 0.2837, 0.1443, 0.5336], ["O", 0.4634, 0.0447, 0.9711], ["O", 0.8951, 0.2362, 0.3319], ["Ti", 0.1851, 0.0255, 0.6083], ["Ti", 0.6634, 0.4663, 0.5206], ["Ti", 0.5196, 0.7902, 0.1873], ["O", 0.7758, 0.4477, 0.3946], ["Ti", 0.2766, 0.7179, 0.9979], ["O", 0.1599, 0.6643, 0.0983], ["N", 0.7229, 0.4118, 0.1351], ["O", 0.2361, 0.0344, 0.0288], ["O", 0.6539, 0.8019, 0.0821], ["Ti", 0.985, 0.7433, 0.4341], ["O", 0.5672, 0.0945, 0.6721], ["Ti", 0.8979, 0.1517, 0.8599], ["Ti", 0.2648, 0.3177, 0.5124], ["Ti", 0.3247, 0.0851, 0.366], ["N", 0.8024, 0.0132, 0.9641], ["N", 0.6113, 0.9192, 0.8572], ["O", 0.2469, 0.2852, 0.9383], ["O", 0.3895, 0.819, 0.0737], ["Ti", 0.0172, 0.6782, 0.1764], ["Al", 0.2543, 0.8247, 0.3471], ["O", 0.3651, 0.1461, 0.198], ["Ti", 0.982, 0.4025, 0.8609], ["Ti", 0.7489, 0.3403, 0.9651], ["O", 0.0945, 0.4577, 0.9597], ["Al", 0.0678, 0.7804, 0.8072], ["O", 0.8459, 0.0125, 0.7304], ["N", 0.2636, 0.4969, 0.4129], ["O", 0.1747, 0.6966, 0.7011], ["Ti", 0.6311, 0.0069, 0.0269], ["O", 0.3948, 0.6776, 0.5472], ["N", 0.4234, 0.897, 0.6904], ["N", 0.0259, 0.6045, 0.511], ["Ti", 0.0112, 0.2742, 0.6189], ["Al", 0.8654, 0.6535, 0.917], ["O", 0.7337, 0.7024, 0.8261], ["O", 0.5181, 0.3373, 0.2204], ["Al", 0.3434, 0.3024, 0.2077], ["O", 0.6453, 0.1894, 0.3181], ["O", 0.016, 0.127, 0.1603], ["O", 0.5043, 0.6552, 0.7794], ["Ti", 0.7262, 0.7772, 0.465], ["Al", 0.2998, 0.246, 0.7919], ["Ti", 0.6091, 0.2696, 0.7019], ["Al", 0.8867, 0.0037, 0.5775], ["Al", 0.3717, 0.0039, 0.116], ["Al", 0.6576, 0.2634, 0.1806], ["N", 0.5323, 0.9743, 0.1782], ["N", 0.778, 0.9876, 0.1945], ["N", 0.8596, 0.6478, 0.0984], ["Ti", 0.0913, 0.491, 0.4003], ["Al", 0.5293, 0.9806, 0.5699], ["O", 0.7729, 0.0544, 0.4744], ["N", 0.9004, 0.2827, 0.9748], ["Ti", 0.1381, 0.1653, 0.0408], ["N", 0.6203, 0.288, 0.5227], ["N", 0.9989, 0.5156, 0.2533], ["O", 0.7277, 0.2412, 0.8178], ["O", 0.9885, 0.632, 0.8054], ["Al", 0.1705, 0.9881, 0.876], ["Ti", 0.777, 0.2189, 0.4457], ["O", 0.2971, 0.9474, 0.2599], ["O", 0.0274, 0.0908, 0.5712], ["O", 0.4868, 0.0217, 0.4251], ["Ti", 0.8284, 0.5178, 0.243], ["O", 0.5454, 0.6127, 0.1883], ["O", 0.6572, 0.1851, 0.0476], ["Ti", 0.7912, 0.9018, 0.8442], ["Ti", 0.5633, 0.8062, 0.743], ["O", 0.3766, 0.7277, 0.3098], ["O", 0.3614, 0.429, 0.1076], ["O", 0.1079, 0.7568, 0.3176], ["O", 0.5184, 0.4692, 0.4235], ["N", 0.8508, 0.704, 0.3321]]}, "run_times": ["r²SCAN and HSE06 on the channel's crystal in our DFT code (4 atoms): 11 s on 16 vCPUs (Intel Xeon).", "melt, quench and vibrations of the glass with PET-MAD, 6 runs (112 atoms): 1,492 to 2,085 s each on 4 vCPUs (AMD EPYC, Intel Xeon).", "r²SCAN relaxation of the glass in our DFT code, 6 runs (112 atoms): 224 to 932 s each on 16 vCPUs (Intel Xeon).", "levels of the glass in our DFT code, once with HSE06 and twice with dielectric-dependent PBE0, 6 runs (112 atoms): 419 to 773 s each on 16 vCPUs (Intel Xeon).", "melt and quench of the insulator on the channel with PET-MAD, 10 runs (296 atoms): 1,299 to 1,741 s each on 16 vCPUs (AMD EPYC).", "r²SCAN relaxation of the stack in our DFT code, 10 runs (386 atoms): 446 to 1,219 s each on 16 vCPUs (Intel Xeon)."]}